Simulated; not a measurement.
{"formula": "YZn12", "space_group": "I4/mmm", "property": "surface energy and work function", "of": {"face": "(1 0 1)", "terminations": ["half a plane of Zn, with Zn at 0.32 Å and 4 Zn at 0.96 Å beneath it as cut", "half a plane of Zn, with YZn4 at 1.25 Å beneath it as cut"]}, "method": {"name": "r²SCAN on a slab", "program": "dft", "known_error": "In our r²SCAN tests, work functions were 0.2 eV too low on average and up to 0.7 (37 faces of 16 crystals), and five elements' mean surface energies within 21% of measurement; compounds' are untested."}, "notes": ["The surface stress is rough: in our test on one face of a metal, it went from 0.8 to 1.9 N/m with the mesh and the thickness.", "The cut leaves half of one plane on each side, and a face that ends in a whole plane can have very different values.", "The cut breaks 45.0 Zn–Zn (2.55 to 3.13 Å) and 15.8 Y–Zn (3.11 to 3.35 Å) bonds per nm², for the two new faces together.", "The slab's two sides differ, so its energy and stress are their means, and any pair of numbers is in the order of the terminations.", "The slab is bare and stoichiometric. A learned potential (PET-OMat) chose its cut and starting positions, from which r²SCAN relaxed it, with its middle held. A reconstruction may have been missed, and no other thickness was tried."], "values": {"mean_surface_energy_J_per_m2": 1.1, "work_function_eV": [4.37, 4.03], "mean_tensile_surface_stress_averaged_over_directions_N_per_m": 0.8, "outer_atoms_move_out_from_slab_middle_A": [{"Zn": -0.35}, {"Zn": -0.45}]}, "structure": {"cell": {"a": 8.755, "c": 5.123}, "sites": [["Y", "2a", 0, 0, 0], ["Zn", "8f", 0.25, 0.25, 0.25], ["Zn", "8i", 0.3548, 0, 0], ["Zn", "8j", 0.2817, 0.5, 0]], "relaxed_in": "r²SCAN", "starting_structure": "a measured one from the Crystallography Open Database", "slab": {"atoms": 78, "thickness_A": 13.3, "surface_cell": {"a": 6.7, "b": 13.4, "gamma": 98.4}}}, "ground_state": {"method": "r²SCAN", "program": "dft", "energy_above_hull_meV_per_atom": 0, "magnetic_order": "none"}, "notes_on_the_results": {"notes": ["Relaxing forms new Zn–Zn bonds of 2.73 Å in place of severed ones.", "Another cut of this face gives 1.07 J/m², as the mean of its two sides."]}, "run_times": {"this_property": ["The learned potential PET-OMat, first guess at the structure, which DFT may not use (13 atoms): 8 s on 4 vCPUs (Intel Xeon).", "The learned potential PET-OMat, screening and relaxations of candidate slabs, 3 runs (at most 112 atoms): from 1.8 min (1 face) to 7.2 min (12 faces) on 16 vCPUs (AMD EPYC), summing to 11 min.", "r²SCAN relaxation in a fixed cell, 8 runs (cell with vacuum): from 55 s (52 atoms, 24 k-points, 4 steps) to 4.8 min (78 atoms, 18 k-points, 5 steps) on 16 vCPUs, summing to 17 min.", "r²SCAN single point, 15 runs: from 15 s (13 atoms, 11×11×11 k-mesh) to 5.5 min (78 atoms, 45 k-points, cell with vacuum) on 16 vCPUs (AMD EPYC), summing to 25 min.", "Together these used 14 vCPU-hours.", "These runs were for 8 cuts of its faces together."]}}